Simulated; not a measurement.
{"formula": "Cu3NbSe4", "space_group": "P-43m", "property": "the gap in a hybrid made for molecules, with unscreened exchange at long range", "method": {"name": "a long-range corrected hybrid, starting from the crystal as relaxed in r²SCAN", "program": "dft", "settings": {"hybrid": "CAM-B3LYP"}, "run_in": "CAM-B3LYP", "as_run": ["The DFT code calculated the crystal as relaxed in r²SCAN, with no atom moved, in CAM-B3LYP, which has 19% exact exchange at short range and 65% at long range, with parameters fitted to molecules."], "in_general": "CAM-B3LYP (Yanai et al., 2004) and LC-ωPBE (Vydrov and Scuseria, 2006) lack a crystal's screening. Spin–orbit coupling and zero-point motion are left out. Allowing for those, in our tests CAM-B3LYP's gaps were 1 to 3 eV too wide in semiconductors and main-group oxides, and LC-ωPBE's 4 to 5, reaching 5 and 7 with partly filled d shells. CAM-B3LYP was within about 1 eV in alkali halides and alkaline-earth fluorides. The DFT code gives the levels and the moments. Our own scripts find the band edges, taking levels between the k-mesh's points from a like hybrid of shorter range."}, "notes": ["The DFT code calculated the crystal as relaxed in r²SCAN, with no atom moved, in CAM-B3LYP, which has 19% exact exchange at short range and 65% at long range, with parameters fitted to molecules."], "structure": {"cell": {"a": 5.663}, "sites": [["Cu", "3c", 0, 0.5, 0.5], ["Nb", "1b", 0.5, 0.5, 0.5], ["Se", "4e", 0.2505, 0.2505, 0.2505]], "relaxed_in": "r²SCAN", "starting_structure": "a calculated one from the Materials Project"}, "values": {"band_gap_by_CAM-B3LYP_in_eV": 4.84}, "notes_on_the_results": {"notes": ["Band gap (CAM-B3LYP): 4.84 eV, indirect, from R to X. The least direct gap is 5.40 eV, at a point near k = (0.5, 0.5, 0.27). r²SCAN's own gap is 1.54 eV, and its least direct gap is 1.98 eV. Here k is in the reciprocal axes of the conventional cell."]}, "run_times": {"this_calculation": ["CAM-B3LYP single point (8 atoms, 54 k-points): 23 s on 16 vCPUs (AMD EPYC).", "The DFT code, double-range-separated hybrid single point with band energies (8 atoms, 54 k-points, bands at 3 k-points): 34 s on 16 vCPUs (AMD EPYC).", "Together these used 15 vCPU-minutes."]}}